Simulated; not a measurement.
{"formula": "Ag2SnTe2Se", "space_group": "Cmc2_1", "property": "orbital make-up of the electronic states", "method": {"name": "r²SCAN+rVV10, with Löwdin's projections of the states", "program": "our DFT code", "known_error": "In our tests on 61 crystals, our DFT code and VASP agreed within 0.05 eV on a centre and 1 point on a share nine times in ten, but another choice of orbitals often changes a share by 10 to 60% of itself, and typically moves a centre by 0.1 eV, or by 0.3 for an early metal's d and 0.7 for a metal's p."}, "notes": ["Our DFT code projects the states on free atoms' orbitals, made orthogonal by Löwdin's method, and our own script averages over energy, so counts and shares are approximate.", "A shell's centre is the mean energy of the middle 80% of its filled states, over all its element's atoms, and its marks are the means around their 10% and 90% points. Its count includes its share of the bonds, so a formally empty shell has one too.", "Energies are from the valence-band top, and states are counted down to −12 eV, or −17 for Sn 5s, Sn 5p, Te 5s, Te 5p and Se 4p. A shell may have gaps between its marks, so its centre is a mean and needn't be a level. Weight in a distant band can pull a mark far out, and the centre too.", "The shares of the highest filled and the lowest empty state are means over any states that are degenerate with them. Those within 0.3 eV can differ, since a flatter band nearby can outweigh that state.", "The rest of the states lies in shells that aren't named, such as most elements' outer s, or in no orbital, as between the atoms. Most metals' empty p shells aren't projected on, so their neighbours' counts and shares take in part of that weight.", "These states are calculated without spin–orbit coupling, which would split Se 4p, Sn 5p and Te 5p, and could mix or swap the make-up of the band edges.", "The remaining notes are on the crystal's structure and ground state.", "The ground state's two gaps alone don't show whether spin–orbit coupling has inverted the bands.", "r²SCAN+rVV10 puts Cu's and Ag's filled d levels too high, so such a compound's gap is typically 0.6 to 1.1 eV too narrow, and can close."], "caution": "Some of these results are doubtful; see the notes after them.", "structure": {"cell": {"a": 13.449, "b": 7.629, "c": 7.246}, "sites": [["Ag", "8b", 0.1559, 0.1683, 0], ["Sn", "4a", 0, 0.3402, 0.494], ["Te", "8b", 0.1681, 0.1746, 0.379], ["Se", "4a", 0, 0.3385, 0.8631]], "relaxed_in": "r²SCAN+rVV10", "starting_structure": "a calculated one from the Alexandria database"}, "values": {"filled_shells": {"Ag 4d": {"electrons_per_atom": 9.9, "centre_eV": -3.87, "lower_mark_eV": -4.7, "upper_mark_eV": -2.2}, "Sn 5s": {"electrons_per_atom": 1.4, "centre_eV": -8.28, "lower_mark_eV": -12.8, "upper_mark_eV": -5.0}, "Sn 5p": {"electrons_per_atom": 2.1, "centre_eV": null, "lower_mark_eV": null, "upper_mark_eV": -1.7}, "Te 5s": {"electrons_per_atom": 1.8, "centre_eV": -11.23, "lower_mark_eV": -11.7, "upper_mark_eV": -6.8}, "Te 5p": {"electrons_per_atom": 4.6, "centre_eV": -2.56, "lower_mark_eV": -4.9, "upper_mark_eV": -0.5}, "Se 4p": {"electrons_per_atom": 4.6, "centre_eV": -3.6, "lower_mark_eV": -6.1, "upper_mark_eV": -1.2}}, "shares_within_0.3_eV_of_the_valence_band_top_percent": {"Te 5p": 67, "Ag 4d": 18, "Se 4p": 8, "Sn 5p": 2, "the rest": 3}, "shares_within_0.3_eV_of_the_conduction_band_bottom_percent": {"Te 5p": 40, "Sn 5s": 13, "Se 4p": 11, "Ag 4d": 6, "Te 5s": 5, "Sn 5p": 4, "the rest": 21}, "shares_of_the_highest_filled_state_percent": {"Te 5p": 73, "Ag 4d": 19, "Se 4p": 4, "Sn 5p": 1, "the rest": 3}, "shares_of_the_lowest_empty_state_percent": {"Te 5p": 42, "Sn 5s": 12, "Te 5s": 7, "Ag 4d": 6, "Se 4p": 5, "Sn 5p": 2, "the rest": 25}}, "ground_state": {"method": "r²SCAN+rVV10", "program": "our DFT code", "energy_above_hull_meV_per_atom": 58, "magnetic_order": "none"}, "notes_on_the_results": {"notes": ["Part of Sn 5p lies far down, among the s bands, which pull its lower mark down to −12.3 eV, and can pull its centre too, which comes out at −4.87 eV, so neither is given as a value.", "At the conduction-band bottom the band is so light that few k-points lie near it, so the shares within 0.3 eV of it may be off by 10 points."]}, "run_times": {"this_property": ["Our DFT code, r²SCAN+rVV10 single point with density of states (12 atoms, 100 k-points, 648-point k-mesh for the density of states): 59 s on 16 vCPUs (AMD EPYC)."]}}